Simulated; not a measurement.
{"formula": "PbTiO3", "space_group": "Cc", "property": "band gap", "method": {"name": "HSE06, without phonons or spin–orbit coupling, but for the values that name the coupling", "program": "dft", "known_error": "In our tests on 25 oxides of early transition metals to which it gave 2 to 4 eV, HSE06 missed the measured gap, mostly an edge of absorption, by 0.4 eV on average, and was usually too wide."}, "notes": ["The change that spin–orbit coupling makes to the gap is from HSE06 made self-consistent with it.", "Coordinates of k are in the reciprocal axes of the conventional cell."], "caution": "The crystal's structure or ground state is in some doubt; see the notes after the results.", "values": {"band_gap_eV": 3.61, "gap_type": "indirect", "valence_top_at": "zone-boundary point k = (0.5, 0.5, 0)", "conduction_bottom_at": "Γ", "least_direct_gap_eV": 3.67, "least_direct_gap_at": "Γ", "band_gap_with_spin_orbit_eV": 3.47, "least_direct_gap_with_spin_orbit_eV": 3.52}, "structure": {"cell": {"a": 9.606, "b": 10.926, "c": 7.23, "beta": 128.17}, "sites": [["Pb", "4a", 0, 0.0277, 0], ["Pb", "4a", 0.2241, 0.2384, 0.4698], ["Ti", "4a", 0.1277, 0.4715, 0.9655], ["Ti", "4a", 0.4093, 0.2372, 0.0218], ["O", "4a", 0.0269, 0.3764, 0.4415], ["O", "4a", 0.1918, 0.4467, 0.2792], ["O", "4a", 0.1911, 0.1938, 0.776], ["O", "4a", 0.357, 0.3878, 0.1123], ["O", "4a", 0.4306, 0.3526, 0.8063], ["O", "4a", 0.457, 0.1341, 0.2714]], "relaxed_in": "r²SCAN", "starting_structure": "a calculated one from the Alexandria database"}, "ground_state": {"method": "r²SCAN", "program": "dft", "energy_above_hull_meV_per_atom": 85, "band_gap_eV": 2.98, "band_gap_with_spin_orbit_eV": 2.86, "magnetic_order": "none"}, "notes_on_the_results": {"notes": ["The remaining notes are on the crystal's structure and ground state.", "The crystal lies 85 meV per atom above another structure of this formula, a measured one (COD 2107521) in space group P4mm."]}, "run_times": {"this_property": ["HSE06 single point with band energies, 2 runs (20 atoms): 14 s (16 k-points, bands at 3 k-points) and 56 s (36 k-points, bands at 7 k-points) on 16 vCPUs.", "HSE06+SOC single point with band energies (20 atoms, 16 k-points, bands at 3 k-points): 3.5 min on 32 vCPUs (Intel Xeon).", "Together these used 2.2 vCPU-hours."]}}